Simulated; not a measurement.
{"step": "Si–Si + HF → Si–F + H–Si", "site": "a vacancy of O", "place": "0.8 Å into the amorphous SiO₂ from interface 2, the first interface of SiO₂ with HfO₂", "stack": "Al-doped HfO₂/SiO₂ on Si(001)", "series": ["the reactions of one O vacancy (at O267, a vacancy of O) in a stack of Al-doped HfO₂/SiO₂ on Si(001), by the reagent"], "model": "The clean cell has 290 atoms and is 10.9 × 10.9 Å in the plane. It repeats 16 Å of Si, 6 Å of amorphous SiO₂, 11 Å of amorphous HfO₂ and 5 Å of amorphous SiO₂, with no vacuum. The cell is a periodic stack of 16 Å of Si(001), at its own r²SCAN lattice in the plane, and 11 Å of amorphous HfO₂, of about 9.2 g/cm³, with 6 Å of amorphous SiO₂ between them on each side. Two Al atoms (1.7×10¹⁴ cm⁻²) lie at each interface of the SiO₂ with the HfO₂, as a dipole layer. The channel's two faces have 24 Si–O and 4 Si–H bonds, and 2 Si–Si between their own atoms. The film has just enough oxygen to close every shell. The learned potentials NEP89 and PET-MAD melted the film and cooled it over about 160 ps, with restraints that kept the faces' chosen bonds, the layers and a small dipole, and kept it from crystallising. It was chosen from several such quenches for a clean gap and a weak field in the channel, in r²SCAN. r²SCAN made and undid 24 defects in it, to let it settle, and relaxed its atoms and its period. A real interface has many local structures, and this is only one model.", "method": "Plane-wave PAW DFT in our DFT code, with waves that fade out about a cutoff of 510 eV and end at 561, the one k-point (¼, ¼, ¼) and 0.01 eV of Gaussian smearing. A model of springs sketched routes for this step, with its possible partners and the sides from which they meet. PET-MAD and another learned potential followed those, and proposed 5 routes. The meta-GGA r²SCAN took a single point at each one's top, and relaxed the ends of each, with all atoms free in a fixed lattice. It ran a climbing-image nudged elastic band of five inner images on 3 of them, and the one with about the lowest top is given, with a preference for the named bonds and for low ends. The screened hybrid HSE06 then relaxed that route's ends and band again. The values in the double range-separated hybrid HISS are single points on HSE06's structures. The values in r²SCAN+rVV10 and the GGA RPBE are single points on r²SCAN's structures. The periodic images of each stage's fitted dipole are removed by this study's own model of layered dielectrics. Every functional's start, top and end were solved with a search for lower electronic states. This is one step at one site of one model, and another mechanism can be lower. The energies have no vibrations, tunnelling or temperature.", "known_errors": "Against 10 measured activation energies of H₂'s reaction with dangling bonds and of the H's loss, with zero-point terms, HSE06 was 0.35 eV off on average (16% of their size). That missed our marks, but beat predicting no change between like cases. The others' mean misses were: HISS 0.36 eV (17%), r²SCAN 0.39 eV (18%). At the Si and Ge of a channel, its barriers counted from H₂ in the gas were on average 0.33 eV too low (21%), and its energies to free an H atom 0.48 eV too high (18%). Some of the measured barriers count from H₂ dissolved in the oxide, which could move that first error by 0.1 eV (6%) either way. Those are all in Si, SiGe, SiC or SiO₂, and no other material's, passivant's or step's energy was checked. In 162 cases drawn at random, a wider search from another seed found a top over 0.1 eV lower in r²SCAN for 11, by up to 1.05 eV (65% of its barrier). In 124 cases, VASP's r²SCAN barrier on the same structures differed by 0.01 eV on average (0.9%). A site alone was relaxed once from the clean stack's structure, with no search for lower forms. ", "notes": ["In HSE06 and r²SCAN an atom over 5 Å away moves by over 0.4 Å between the ends, so the energies may include a change in the stack itself.", "The two paths differ in whether O152–Hf188 changes, so some of the functionals' spread may come from that."], "conventions": "The reaction energy is the end's less the start's. Each is this route's own local minimum, with the reactants or the products side by side, and their lowest form can lie well under it. Atoms keep their numbers in the clean stack, but for added ones and the site's own H, which follow those, and z runs across the layers. Each near atom is given in one periodic image, so a bond may cross the cell's edge. An IAO charge is an atom's charge in our DFT code's intrinsic atomic orbitals.", "bonds_in_HSE06": {"broken": ["Si120–Si211", "Hf151–O281", "Hf173–O195", "F291–H292"], "formed": ["Si120–H292", "O124–Al198", "Hf151–O247", "Si211–F291", "Hf213–O254"]}, "barrier_eV": {"HSE06": 0.83, "HISS": 0.94, "r²SCAN": 0.79, "r²SCAN+rVV10": 0.78, "RPBE": 0.86}, "reverse_barrier_eV": {"HSE06": 2.25, "HISS": 2.5, "r²SCAN": 2.28, "r²SCAN+rVV10": 2.25, "RPBE": 1.89}, "reaction_energy_eV": {"HSE06": -1.42, "HISS": -1.56, "r²SCAN": -1.5, "r²SCAN+rVV10": -1.46, "RPBE": -1.03}, "eV over the neutral site alone and HF in the gas": {"start": {"HSE06": 0.02, "HISS": -0.03, "r²SCAN": -0.17, "r²SCAN+rVV10": -0.33, "RPBE": 0.36}, "top": {"HSE06": 0.85, "HISS": 0.91, "r²SCAN": 0.62, "r²SCAN+rVV10": 0.45, "RPBE": 1.22}, "end": {"HSE06": -1.4, "HISS": -1.59, "r²SCAN": -1.66, "r²SCAN+rVV10": -1.79, "RPBE": -0.67}}, "agreement_of_the_functionals": {"spread_of_the_barrier": "0.16 eV, or 19% of HSE06's barrier", "all_give_the_reaction_energy_one_sign": true}, "paths": {"HSE06": {"distance_along_it_angstrom": [0.0, 2.12, 3.89, 5.76, 7.78, 9.75, 11.94], "uncorrected_energy_eV": [0.0, 0.21, 0.27, 0.82, -0.84, -0.98, -1.43], "lengths_angstrom": {"Si120–Si211": [2.41, 2.44, 2.46, 2.66, 3.2, 3.28, 3.56], "Si120–H292": [3.56, 3.39, 3.11, 2.28, 1.72, 1.46, 1.46], "O124–Al198": [2.63, 2.71, 2.65, 2.12, 2.05, 1.99, 1.97], "Hf151–O247": [3.27, 3.25, 3.07, 2.46, 2.42, 2.4, 2.42], "Hf151–O281": [2.43, 2.67, 3.06, 3.34, 3.48, 3.47, 3.58], "Hf173–O195": [2.42, 2.44, 2.42, 2.37, 2.35, 2.49, 3.24], "Si211–F291": [3.37, 3.14, 3.25, 2.94, 2.91, 1.64, 1.6], "Hf213–O254": [3.58, 3.34, 3.07, 2.53, 2.31, 2.22, 2.2], "F291–H292": [0.95, 0.96, 0.97, 0.96, 2.25, 2.11, 2.23]}}, "r²SCAN": {"distance_along_it_angstrom": [0.0, 2.08, 3.7, 5.66, 7.86, 9.72, 11.97], "uncorrected_energy_eV": [0.0, 0.16, 0.21, 0.78, -1.01, -1.03, -1.5], "lengths_angstrom": {"Si120–Si211": [2.41, 2.45, 2.47, 2.67, 3.21, 3.24, 3.54], "Si120–H292": [3.54, 3.4, 3.12, 2.29, 1.71, 1.47, 1.46], "O124–Al198": [2.65, 2.72, 2.67, 2.14, 2.05, 1.99, 1.96], "Hf151–O247": [3.29, 3.29, 3.2, 2.47, 2.43, 2.4, 2.42], "Hf151–O281": [2.4, 2.54, 2.72, 3.25, 3.44, 3.42, 3.56], "O152–Hf188": [2.8, 2.69, 2.74, 2.91, 2.95, 2.89, 3.35], "Hf173–O195": [2.42, 2.44, 2.41, 2.37, 2.33, 2.47, 3.22], "Si211–F291": [3.35, 3.21, 3.31, 2.97, 2.89, 1.66, 1.6], "Hf213–O254": [3.61, 3.39, 3.09, 2.52, 2.3, 2.23, 2.2], "F291–H292": [0.95, 0.96, 0.97, 0.97, 2.24, 2.11, 2.25]}}}, "hydrogen's_vibrations_in_r²SCAN": {"moving_atoms_with_all_others_held": ["H292"], "harmonic_modes_per_cm": {"start": [701, 849, 3294], "top": [485, 779, 2994], "end": [833, 1002, 2301]}, "note": "The top's unstable mode needs atoms that are held here, so it isn't among these, and the top's zero-point term keeps a mode too many.", "zero_point_energy_to_add_eV": {"barrier": {"H": -0.036, "D": -0.026}, "reverse_barrier": {"H": 0.008, "D": 0.005}, "reaction_energy": {"H": -0.044, "D": -0.031}}}, "rates": {"about": "Estimates as (kT/h) exp(−barrier/kT), with any zero-point term above, and with no entropy or tunnelling. They are for atoms that already lie as at that end, so the supply of a reactant isn't in them. A barrier under 0.15 eV has none, nor has a path with no top between its ends, or an end that is held or that lies over a dip. The isotope ratio is from the harmonic partition functions of the modes above. An error of 0.1 eV is a factor of 18 at 125 °C, and of 6 at 400 °C.", "forward at 125 °C": {"log10_per_second": {"HSE06": 2.9, "HISS": 1.5, "r²SCAN": 3.4, "r²SCAN+rVV10": 3.5, "RPBE": 2.5}, "spread_in_decades": 2.0, "rate_over_that_with_D_for_every_moving_H": 1.3}, "forward at 400 °C": {"log10_per_second": {"HSE06": 7.2, "HISS": 6.4, "r²SCAN": 7.5, "r²SCAN+rVV10": 7.6, "RPBE": 7.0}, "spread_in_decades": 1.2, "rate_over_that_with_D_for_every_moving_H": 1.1}, "reverse at 125 °C": {"log10_per_second": {"HSE06": -15.7, "HISS": -18.8, "r²SCAN": -16.0, "r²SCAN+rVV10": -15.7, "RPBE": -11.1}, "spread_in_decades": 7.7, "rate_over_that_with_D_for_every_moving_H": 0.8}, "reverse at 400 °C": {"log10_per_second": {"HSE06": -3.8, "HISS": -5.6, "r²SCAN": -4.0, "r²SCAN+rVV10": -3.8, "RPBE": -1.1}, "spread_in_decades": 4.5, "rate_over_that_with_D_for_every_moving_H": 0.9}}, "electrons_in_HSE06": {"gap of Si, eV": 1.13, "start": {"iao_charges": {"F291": -0.53, "H292": 0.45, "Si211": 1.34, "Si120": 1.39}, "localised orbitals over the valence edge of Si": [{"eV": -3.17, "spin": "both", "filling": 1.0, "largest_shares": {"Si211": 0.21, "Si120": 0.17, "O254": 0.1, "O281": 0.09}}]}, "top": {"iao_charges": {"F291": -0.4, "H292": 0.4, "Si211": 1.33, "Si120": 1.41}, "localised orbitals over the valence edge of Si": [{"eV": -3.22, "spin": "both", "filling": 1.0, "largest_shares": {"Si211": 0.17, "O281": 0.14, "Si120": 0.13, "H292": 0.1}}]}, "end": {"iao_charges": {"F291": -0.54, "H292": -0.19, "Si211": 1.86, "Si120": 1.54}}}, "ends_in_HSE06": {"start": [{"atom": "F291", "bonds_angstrom": {"H292": 0.945}}, {"atom": "H292", "bonds_angstrom": {"F291": 0.945}}, {"atom": "Si211", "bonds_angstrom": {"O167": 1.636, "O152": 1.643, "O284": 1.687, "Si120": 2.41}, "bond_angles_degrees": [104.1, 104.9, 108.8, 110.2, 112.9, 115.6]}, {"atom": "Si120", "bonds_angstrom": {"O254": 1.595, "O134": 1.643, "O281": 1.672, "Si211": 2.41}, "bond_angles_degrees": [105.0, 105.0, 107.3, 110.7, 112.4, 116.0]}], "end": [{"atom": "F291", "bonds_angstrom": {"Si211": 1.597}}, {"atom": "H292", "bonds_angstrom": {"Si120": 1.458}}, {"atom": "Si211", "bonds_angstrom": {"O152": 1.595, "F291": 1.597, "O167": 1.625, "O284": 1.634}, "bond_angles_degrees": [101.7, 104.9, 106.5, 113.4, 114.1, 116.0]}, {"atom": "Si120", "bonds_angstrom": {"H292": 1.458, "O281": 1.602, "O134": 1.607, "O254": 1.674}, "bond_angles_degrees": [103.2, 105.2, 107.9, 109.9, 110.2, 120.1]}]}, "near_atoms_in_HSE06_angstrom": {"start": {"H292": [-0.85, 0.95, -2.23], "F291": [0.02, 1.21, -1.97], "Si211": [0.63, -1.95, -0.94], "O284": [-1.02, -1.63, -0.8], "Si120": [2.09, -0.08, -0.52], "O254": [1.33, 0.81, 0.56], "Al198": [0.69, 1.97, 1.62], "O139": [-0.21, 3.15, 0.67], "O152": [0.88, -3.2, 0.09], "Si147": [-2.3, -2.1, 0.05], "O134": [2.54, 0.79, -1.84], "O259": [-2.32, 0.56, -2.49], "O167": [0.83, -2.44, -2.49], "O281": [3.49, -0.58, 0.24], "O124": [2.31, 0.61, 3.16], "O156": [-0.44, -1.91, 2.92], "O265": [-2.39, 2.7, -1.0], "Hf197": [0.47, -0.39, 3.7], "Si122": [-3.3, 1.46, -1.55], "O195": [-1.87, -3.59, 0.75], "O215": [-1.05, -1.23, -3.86], "Si278": [-2.5, -0.58, -3.66], "Si236": [-0.29, -2.64, -3.63], "O119": [2.68, -2.23, 2.79], "Si138": [2.93, 2.32, -2.23], "Hf213": [3.21, 3.84, 0.83], "O170": [3.51, 2.97, -0.86], "Hf151": [3.91, -0.55, 2.63], "Hf173": [0.08, -5.0, 0.47], "O228": [1.8, 3.32, -2.85], "O253": [-1.32, -3.78, -3.14], "O247": [4.0, 1.47, 5.21]}, "top, those over 0.1 Å from the start": {"H292": [0.0, 0.0, 0.0], "F291": [-0.42, 0.33, 0.79], "Si211": [0.5, -1.84, -0.95], "O284": [-1.17, -1.63, -0.81], "Si120": [2.14, 0.23, -0.74], "O254": [1.9, 1.41, 0.37], "Al198": [0.76, 1.76, 1.72], "O139": [-0.21, 2.99, 0.81], "O152": [0.82, -3.07, 0.07], "Si147": [-2.44, -2.13, 0.06], "O134": [2.29, 1.03, -2.15], "O167": [0.81, -2.28, -2.48], "O281": [3.43, -0.62, -0.35], "O124": [2.03, 0.53, 2.9], "O156": [-0.56, -2.02, 2.94], "Hf197": [0.34, -0.51, 3.72], "Si138": [2.94, 2.51, -2.41], "Hf213": [2.95, 3.68, 0.72], "O170": [3.56, 3.1, -1.03], "Hf151": [3.88, -0.48, 2.95], "Hf173": [0.03, -4.89, 0.43], "O228": [1.83, 3.54, -2.96], "O247": [3.88, 1.1, 4.84]}, "end, those over 0.1 Å from the start": {"H292": [0.74, 0.32, -1.2], "F291": [0.69, -1.22, 0.41], "Si211": [0.03, -2.2, -0.67], "O284": [-1.53, -1.71, -0.78], "Si120": [2.14, 0.65, -0.93], "O254": [2.09, 1.74, 0.34], "Al198": [0.92, 1.82, 1.76], "O139": [-0.2, 3.02, 0.84], "O152": [0.27, -3.63, 0.0], "Si147": [-2.83, -2.1, 0.09], "O134": [2.6, 1.41, -2.27], "O259": [-2.31, 0.7, -2.54], "O167": [0.66, -2.07, -2.16], "O281": [3.19, -0.5, -0.56], "O124": [1.97, 0.45, 2.72], "O156": [-0.64, -2.06, 2.84], "O265": [-2.28, 2.7, -0.97], "Hf197": [0.3, -0.56, 3.6], "Si122": [-3.28, 1.57, -1.59], "O195": [-2.4, -3.54, 0.77], "O215": [-1.28, -1.35, -3.79], "Si278": [-2.6, -0.46, -3.63], "Si236": [-0.28, -2.54, -3.44], "O119": [2.72, -2.35, 2.89], "Si138": [3.18, 2.89, -2.49], "Hf213": [3.27, 3.55, 0.76], "O170": [3.85, 3.36, -1.09], "Hf151": [3.78, -0.49, 2.97], "Hf173": [0.14, -5.52, 0.44], "O228": [1.99, 3.89, -2.94], "O253": [-1.05, -3.81, -2.84], "O247": [3.84, 1.08, 4.82]}}, "other_routes_in_r²SCAN": ["Its top lies 0.00 eV over the given one's.", "Its top lies 0.00 eV over the given one's."], "run_times": ["r²SCAN relaxation in our DFT code (290 atoms): 184 s on 16 vCPUs (AMD EPYC).", "r²SCAN single point with a search for lower states in our DFT code, 5 runs (289 to 291 atoms): 177 to 705 s each on 32 vCPUs (AMD EPYC, Intel Xeon).", "sketches of the reaction's routes from a model of springs: 4 s on 2 vCPUs (AMD EPYC).", "searches for saddles and their ends with a learned potential, and not DFT (291 atoms): 48 s on one shared H100.", "r²SCAN single point in our DFT code, 5 runs (291 atoms): 76 to 210 s each on 16 vCPUs (AMD EPYC, Intel Xeon).", "r²SCAN relaxation of a reaction's end in our DFT code, 11 runs (289 to 291 atoms): 181 to 579 s each on 16 vCPUs (AMD EPYC, Intel Xeon).", "search of the reaction's routes with the learned potential PET-MAD (291 atoms): 773 s on 16 vCPUs (Intel Xeon).", "r²SCAN elastic band in our DFT code, 3 runs (291 atoms): 1,070 to 2,081 s each on 32 vCPUs (AMD EPYC, Intel Xeon).", "HSE06 relaxation in our DFT code (290 atoms): 755 s on 32 vCPUs (AMD EPYC).", "HSE06 single point with a search for lower states in our DFT code (290 atoms): 77 s on one H200.", "HSE06 relaxation of a reaction's end in our DFT code, 2 runs (291 atoms): 372 to 807 s each on 32 vCPUs (AMD EPYC).", "HSE06 elastic band in our DFT code (291 atoms): 238 s on one H100.", "HSE06 single point with a search for lower states in our DFT code, 4 runs (289 to 291 atoms): 74 to 76 s each on one H100.", "HSE06 relaxation of a reaction's end in our DFT code (289 atoms): 32 s on one H100.", "HISS single point with a search for lower states in our DFT code, 4 runs (289 to 291 atoms): 93 to 97 s each on one H100.", "HISS single point with a search for lower states in our DFT code (290 atoms): 97 s on one H200.", "RPBE single point with a search for lower states in our DFT code, 5 runs (289 to 291 atoms): 107 to 285 s each on 32 vCPUs (AMD EPYC, AMD EPYC 9755, Intel Xeon).", "r²SCAN+rVV10 single point with a search for lower states in our DFT code, 5 runs (289 to 291 atoms): 201 to 323 s each on 32 vCPUs (AMD EPYC 9755, Intel Xeon).", "r²SCAN displacements of hydrogen in our DFT code, 3 runs (291 atoms): 381 to 616 s each on 16 vCPUs (Intel Xeon)."]}